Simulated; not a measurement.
{"formula": "V3Co", "space_group": "Pm-3n", "property": "surface energy and work function", "of": {"face": "(1 0 0)", "terminations": ["V, with V2Co at 1.15 Å beneath it as cut", "V2Co, with V at 1.15 Å beneath it as cut"]}, "method": {"name": "r²SCAN on a slab", "program": "dft", "known_error": "In our r²SCAN tests, work functions were 0.2 eV too low on average and up to 0.7 (37 faces of 16 crystals), and five elements' mean surface energies within 21% of measurement; compounds' are untested."}, "notes": ["The slab has no spin, so any moment that Co would take up at the face is left out.", "The surface stress is rough: in our test on one face of a metal, it went from 0.8 to 1.9 N/m with the mesh and the thickness.", "The cut breaks 42.2 V–V (2.31 to 2.83 Å) and 28.2 V–Co (2.58 Å) bonds per nm², for the two new faces together.", "The slab's two sides differ, so its energy and stress are their means, and any pair of numbers is in the order of the terminations.", "The slab is bare and stoichiometric. A learned potential (PET-OMat) chose its cut and starting positions, from which r²SCAN relaxed it, with its middle held. A reconstruction may have been missed, and no other thickness was tried."], "values": {"mean_surface_energy_J_per_m2": 3.2, "work_function_eV": [3.95, 4.62], "mean_tensile_surface_stress_averaged_over_directions_N_per_m": 3.1, "outer_atoms_move_out_from_slab_middle_A": [{"V": -0.11}, {"V": -0.08, "Co": -0.2}]}, "structure": {"cell": {"a": 4.616}, "sites": [["V", "6c", 0.25, 0, 0.5], ["Co", "2a", 0, 0, 0]], "relaxed_in": "r²SCAN", "starting_structure": "a calculated one from the Materials Project", "slab": {"atoms": 24, "thickness_A": 13.8, "surface_cell": {"a": 4.62, "b": 4.62, "gamma": 90.0}}}, "ground_state": {"method": "r²SCAN", "program": "dft", "energy_above_hull_meV_per_atom": 0, "magnetic_order": "none"}, "notes_on_the_results": {"notes": ["Another cut of this face gives 3.24 J/m², as the mean of its two sides.", "Another cut of this face gives 3.25 J/m²."]}, "run_times": {"this_property": ["The learned potential PET-OMat, first guess at the structure, which DFT may not use (8 atoms): 9 s on 4 vCPUs (Intel Xeon).", "The learned potential PET-OMat, screening and relaxations of candidate slabs, 4 runs (at most 112 atoms): from 40 s (1 face) to 1.7 min (8 faces) on 16 vCPUs (AMD EPYC), summing to 4.3 min.", "r²SCAN relaxation in a fixed cell, 7 runs (cell with vacuum): from 2.2 min (24 atoms, 64 k-points, 6 steps) to 23 min (64 atoms, 24 k-points, 6 steps) on 16 vCPUs, summing to 54 min.", "r²SCAN single point, 11 runs: from 28 s (16 atoms, 1,215 k-points) to 9.7 min (64 atoms, 45 k-points, cell with vacuum) on 16 vCPUs, summing to 36 min.", "r²SCAN single point, 3 runs (8 atoms): from 18 s to 54 s (both of those: 2,160 k-points) on 4 vCPUs (AMD EPYC), summing to 1.9 min.", "Together these used 25 vCPU-hours.", "These runs were for 7 cuts of its faces together."]}}